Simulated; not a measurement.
{"formula": "ZrGe", "space_group": "Fm-3m", "property": "optical response and colour of a metal", "method": {"name": "r²SCAN", "program": "dft", "known_error": "In our tests on 21 metals, its reflectance near 633 nm missed the measured one by 4 percentage points in the median, but by 19 to 28 in copper, TiN and AuAl₂, and in an earlier test by 38 in VN."}, "notes": ["The spectrum is that of independent particles, without local fields or spin–orbit coupling. The free electrons' damping isn't calculated, but taken as 0.1 eV. The transitions between bands are smeared by 0.1 eV, and their lifetimes, which would smooth peaks and dips, are left out.", "A reflectance is a flat surface's at normal incidence, and the colour is that of its mirror reflection in daylight. They and ε are means over polarisations. The film is free-standing and has that mean ε, and the sunlight is AM1.5G. The sphere is far smaller than the wavelength, and a value for a range is a mean over photon energy.", "The lowest plasmon is taken as the first energy at which ε₁ rises through zero with an ε₂ under 2, or under 5 if that zero is sharp. The strongest peak of energy loss can lie far higher."], "caution": "The crystal's structure or ground state is in some doubt; see the notes after the results.", "structure": {"cell": {"a": 5.471}, "sites": [["Zr", "4a", 0, 0, 0], ["Ge", "4b", 0.5, 0.5, 0.5]], "relaxed_in": "r²SCAN", "starting_structure": "a calculated one from the Alexandria database"}, "values": {"unscreened_plasma_energy_of_free_electrons_eV": 2.71, "lowest_plasmon_eV": 7.27, "interband_onset_eV": null, "reflectance_percent": {"450 nm": 46, "550 nm": 49, "633 nm": 54, "650 nm": 55}, "permittivity_at_633_nm": {"ε1": 1.5, "ε2": 21}, "interband_ε2": {"0.5 eV": 45, "0.75 eV": 34, "1 eV": 28, "1.25 eV": 25, "1.5 eV": 23, "2 eV": 20, "3 eV": 14, "5 eV": 9.1}, "colour_CIELAB": {"L*": 76, "a*": 2, "b*": 4, "C*": 4}, "sunlight_absorbed_by_an_opaque_piece_percent": 47, "daylight_through_a_10_nm_film_percent": 25, "absorption_of_a_small_sphere_in_water_um2_per_um3": {"400 to 700 nm": 14, "700 to 1350 nm": 4.8}, "mean_interband_ε2_from_800_to_2500_nm": 30}, "ground_state": {"method": "r²SCAN", "program": "dft", "energy_above_hull_meV_per_atom": 20, "magnetic_order": "none"}, "notes_on_the_results": {"notes": ["The mean ε₁ first rises through zero at 0.54 eV, but with an ε₂ of 48 that is too damped to count as a plasmon. The lowest zero that is sharp, or has little loss, is the plasmon at 7.27 eV.", "Up to 8 eV, the mean ε₂ of the transitions between bands has a local peak of 13 at 5.8 eV. It is already over 1 at 0.3 eV, the lowest energy that is looked at, so no onset is given. A clear window, in which it stays under 1 just above the plasmon, is looked for only where the plasmon lies under 5 eV.", "The absorption of a small sphere of it in water has no strong, clear peak between 0.5 and 5 eV, but rises to 59 μm² per μm³ by 5 eV. The sphere's plasmon needs ε₁ near −3.5 and a small ε₂.", "The remaining notes are on the crystal's structure and ground state.", "The crystal lies 20 meV per atom above another structure of this formula, one from the Materials Project in space group Pnma."]}, "run_times": {"this_property": ["r²SCAN single point with independent-particle optics (2 atoms, 11×11×11 k-mesh, 18 empty bands, k·p interpolation between the k-points): 17 s on 4 vCPUs (AMD EPYC)."]}}